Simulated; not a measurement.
{"formula": "BaCaCdP2", "space_group": "Cmc2_1", "property": "spin–orbit splittings at the band edges", "method": {"name": "r²SCAN with spin–orbit coupling", "program": "dft", "known_error": "In our tests on 11 semiconductors with no atom heavier than tellurium, r²SCAN's split-off energies were typically 5% under the measured ones (in Carrier and Wei, arXiv:cond-mat/0403409), while its gaps are usually too narrow, and its spin splittings have had only one test against measurement (Sakano et al., arXiv:1205.3005)."}, "notes": ["The bands, and so the gap, were made self-consistent with spin–orbit coupling, with no atom moved.", "Coordinates of k are in the reciprocal axes of the conventional cell.", "The remaining notes are on the crystal's structure and ground state.", "The gap in r²SCAN+rVV10 is typically 20 to 30% too narrow, by our tests."], "structure": {"cell": {"a": 4.326, "b": 17.38, "c": 6.975}, "sites": [["Ba", "4a", 0, 0.1985, 0], ["Ca", "4a", 0, 0.0276, 0.308], ["Cd", "4a", 0, 0.4055, 0.1407], ["P", "4a", 0, 0.1661, 0.5337], ["P", "4a", 0, 0.4455, 0.5176]], "relaxed_in": "r²SCAN+rVV10", "starting_structure": "a calculated one from the Open Quantum Materials Database"}, "values": {"r²SCAN_gap_without_the_coupling_eV": 1.18, "r²SCAN_gap_with_the_coupling_eV": 1.16, "valence_top_at": "near k = (0.01, 0.01, 0)", "conduction_bottom_at": "zone-boundary point k = (0, 1, 0)", "valence_spin_splitting_meV": 20, "valence_spin_splitting_coefficient_α_eV_Å": 0.56, "conduction_spin_splitting_meV": 0, "conduction_spin_splitting_coefficient_α_eV_Å": "under 0.05"}, "ground_state": {"method": "r²SCAN+rVV10", "program": "dft", "energy_above_hull_meV_per_atom": 0, "magnetic_order": "none"}, "notes_on_the_results": {"notes": ["Without the coupling, the valence edge at Γ has three levels within 291 meV. With it, the second pair of levels there lies 28 meV lower than the first, and the third 309 meV lower. The closest fit to one threefold level has a split-off energy of 45 meV. That doesn't count as a value, since unrelated levels can fit so small an energy by chance.", "Without the coupling, the conduction edge isn't a threefold level that lies clear of the other bands, so it gets no split-off energy.", "Spins at the valence edge: the band's two branches lie 20 meV apart. The edge lies 0.021 Å⁻¹ from Γ, where time reversal makes them meet, and 5.7 meV higher than the band there. Near Γ they part by 2αk, with a linear coefficient α of 0.56 eV Å along [1 0 0] and next to nothing across it. The spins keep mostly to one axis, along [0 1 0]. Their component along it makes up 100% of their squared length, with each direction of k weighted by its splitting squared. Rashba's pattern makes up 50% of the spins' squared length, with the same weights.", "Spins at the conduction edge: the band's two branches lie within 1 meV of each other. Near the zone-boundary point k = (0, 1, 0) they have no splitting that is linear in k, or one with a coefficient under 0.05 eV Å. The fit gives about 0.022, which is too small to be resolved here."]}, "run_times": {"this_property": ["r²SCAN single point, 2 runs (10 atoms): 15 s (40 k-points) and 31 s (162 k-points) on 4 vCPUs (Intel Xeon).", "r²SCAN single point with band energies, 2 runs (10 atoms, 40 k-points): 8 s (bands at 9 k-points) and 18 s (bands at 63 k-points) on 4 vCPUs (AMD EPYC).", "r²SCAN+SOC single point with band energies (10 atoms, 40 k-points, with a search for the band edges over many further k-points): 26 s on 16 vCPUs (AMD EPYC).", "Together these used 12 vCPU-minutes."]}}